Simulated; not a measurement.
{"formula": "MnCoP2", "space_group": "Pmc2_1", "property": "Bader charges", "method": {"name": "r²SCAN, with Bader's analysis of the density", "program": "our DFT code", "known_error": "In our tests on over 100 crystals, our DFT code's and VASP's mean charges of an element differed by 0.01 e in the median, and by about 0.3 e at most, in perchlorates, where our DFT code's match a calculation with all the electrons."}, "notes": ["Sites are numbered by element in the order of the structure's list, and are given only where an element's atoms differ by 0.05 e or more.", "A Bader charge is not an oxidation state: in a salt it's usually smaller, and in an alloy it also counts how the atoms share the space.", "Our own script averages the atoms' charges, and gives any maximum of the density on a bond between two like atoms of a non-metal or metalloid to those atoms.", "Electrons between the atoms, as in an electride, count as an atom's unless the density has a maximum there.", "The remaining notes are on the crystal's structure and ground state.", "r²SCAN puts the magnetic metals Cr, Fe and Co too low in energy beside many of their compounds, so one that has been made can seem unstable, most of all where that element is among its competing phases.", "r²SCAN can give a metal moments that are too large, or that the real one lacks, and can choose the wrong order."], "values": {"mean_charges_e": {"Mn": 0.68, "Co": 0.23, "P": -0.46}, "charges_of_unlike_sites_e": {"P1": -0.4, "P2": -0.51}, "mean_basin_volumes_Å3": {"Mn": 9.2, "Co": 9.6, "P": 14.0}}, "structure": {"cell": {"a": 3.254, "b": 5.669, "c": 5.066}, "sites": [["Mn", "2a", 0, 0.0454, 0], ["Co", "2b", 0.5, 0.4482, 0.0018], ["P", "2a", 0, 0.3335, 0.3098], ["P", "2b", 0.5, 0.1804, 0.6899]], "relaxed_in": "r²SCAN", "starting_structure": "a calculated one from the Materials Project"}, "ground_state": {"method": "r²SCAN", "program": "our DFT code", "energy_above_hull_meV_per_atom": 55, "magnetic_order": "antiferromagnetic"}, "run_times": {"this_property": ["Our DFT code, r²SCAN single point with Bader charges (16 atoms, 462 k-points, spin-polarised): 60 s on 16 vCPUs (AMD EPYC)."]}}